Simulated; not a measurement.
{"formula": "Rb2Ti4H3F21", "space_group": "P-1", "property": "effective masses", "method": {"name": "r²SCAN without spin–orbit coupling or phonons, as the bare bands' conductivity masses, averaged over each edge's carriers at 300 K", "program": "The DFT code and BoltzTraP2 26.3.1"}, "notes": ["A carrier's mass is the harmonic mean over directions.", "The distance to the next band is the least at one k-point, among the states within 0.1 eV of the edge.", "A density-of-states mass gives the effective density of states at 300 K, and can lie under the conductivity mass where a band isn't parabolic.", "Values are capped at 50 mₑ. A heavier mass is only rough, and the interpolation's noise can make it far too light.", "Coordinates of k are in the reciprocal axes of the conventional cell.", "The remaining notes are on the crystal's structure and ground state.", "The gap of a halide in r²SCAN is typically 25 to 35% too narrow, by our tests."], "caution": "Some of these results are doubtful; see the notes after them.", "values": {"electron_mass_mₑ": "over 50", "electron_masses_by_direction_mₑ": {"at 3° from [10−1]": "over 50", "at 4° from the normal to the ac plane": "over 50", "at 2° from [101]": "over 50"}, "electron_density_of_states_mass_mₑ": 33, "effective_density_of_conduction_states_at_300_K_per_cm3": 4.7e+21, "conduction_bottom_at": "zone-boundary point k = (0.5, 0.5, 0.5)", "distance_to_the_next_conduction_band_eV": 0.0, "hole_mass_mₑ": "over 50", "hole_masses_by_direction_mₑ": {"at 3° from c": "over 50", "at 4° from the normal to the bc plane": "over 50", "at 2° from b": "over 50"}, "hole_density_of_states_mass_mₑ": 16, "effective_density_of_valence_states_at_300_K_per_cm3": 1.7e+21, "valence_top_at": "zone-boundary point k = (0, 0.5, 0)", "distance_to_the_next_valence_band_eV": 0.05}, "structure": {"cell": {"a": 10.182, "b": 10.404, "c": 10.501, "alpha": 89.9, "beta": 66.77, "gamma": 63.43}, "sites": [["Rb", "2i", 0.085, 0.1617, 0.358], ["Rb", "2i", 0.3248, 0.0817, 0.8944], ["Ti", "2i", 0.2006, 0.4015, 0.6067], ["Ti", "2i", 0.2163, 0.692, 0.8356], ["Ti", "2i", 0.3203, 0.5767, 0.2779], ["Ti", "2i", 0.3385, 0.8626, 0.5092], ["H", "2i", 0.1422, 0.4734, 1.0252], ["H", "2i", 0.3474, 0.8146, 0.1142], ["H", "2i", 0.3474, 0.2674, 0.1606], ["F", "2i", -0.0026, 0.5337, 0.6424], ["F", "2i", 0.0075, 0.8218, 0.8767], ["F", "2i", 0.1067, 0.6907, 0.3386], ["F", "2i", 0.1224, 0.979, 0.5651], ["F", "2i", 0.1643, 0.3073, 0.7462], ["F", "2i", 0.1695, 0.6145, 0.9903], ["F", "2i", 0.1411, 0.384, 0.0376], ["F", "2i", 0.2003, 0.5469, 0.7303], ["F", "2i", 0.2385, 0.2704, 0.4702], ["F", "2i", 0.2625, 0.8177, 0.8982], ["F", "2i", 0.2769, 0.507, 0.4545], ["F", "2i", 0.2822, 0.7444, 0.6475], ["F", "2i", 0.33, 0.9126, 0.1205], ["F", "2i", 0.3415, 0.4174, 0.1849], ["F", "2i", 0.3238, 0.7292, 0.3835], ["F", "2i", 0.3593, 0.9592, 0.6325], ["F", "2i", 0.3609, 0.1712, 0.1452], ["F", "2i", 0.3805, 0.6528, 0.1224], ["F", "2i", 0.4003, 0.9436, 0.3621], ["F", "2i", 0.4387, 0.297, 0.558], ["F", "2i", 0.4474, 0.5395, 0.7594]], "relaxed_in": "r²SCAN", "starting_structure": "a calculated one from the Materials Project"}, "ground_state": {"method": "r²SCAN", "program": "dft", "energy_above_hull_meV_per_atom": 0, "magnetic_order": "none"}, "notes_on_the_results": {"notes": ["The conduction band comes within 0.02 eV of its bottom at the zone-boundary point k = (0, 0.5, 0) too.", "Electrons, whose edge lies at the zone-boundary point k = (0.5, 0.5, 0.5): 230 mₑ at 3° from [10−1], 720 at 4° from the normal to the ac plane and 1200 at 2° from [101], with a harmonic mean of 450. Their band comes within 0.02 eV of that edge at the zone-boundary point k = (0, 0.5, 0), where the gap counts as direct. Their density-of-states mass, with all bands and valleys, is 32.8 mₑ. At the edge's own wavevector, the next band lies 0.01 eV higher. Among the states within 0.1 eV of the edge, that vertical distance falls to zero.", "Holes, whose edge lies at the zone-boundary point k = (0, 0.5, 0): 100 mₑ at 3° from c, 830 at 4° from the normal to the bc plane and 1900 at 2° from b, with a harmonic mean of 260. Their density-of-states mass, with all bands and valleys, is 16.3 mₑ. At the edge's own wavevector, the next band lies 0.09 eV lower. Among the states within 0.1 eV of the edge, that vertical distance falls to about 0.05 eV.", "A check of the slopes at some points suggests that the interpolation makes the electrons about 11% too heavy.", "The remaining notes are on the crystal's structure and ground state.", "The crystal's relaxation moved far from the starting structure."], "on_the_method": {"known_error": "We have no test on bands as narrow as its electrons' and holes', whose masses depend strongly on the functional, and whose real carriers often hop as small polarons."}}, "run_times": {"this_property": ["r²SCAN single point with band energies, 7 runs (60 atoms, 12 k-points): from 13 s (bands at 1 k-point) to 2.0 min (bands at 160 k-points) on 16 vCPUs (AMD EPYC), summing to 8.2 min.", "BoltzTraP2, band interpolation and Boltzmann transport (60 atoms, 40 bands, 36 irreducible k-points): 6 s on 4 vCPUs (Intel Xeon).", "Together these used 2.2 vCPU-hours."]}}